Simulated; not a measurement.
{"formula": "AgCuZnSiTe4", "space_group": "I-4", "property": "surface energy and band edges", "of": {"face": "(1 0 1)", "terminations": ["Ag, with Te at 0.69 Å beneath it as cut", "Te, with Si at 0.57 Å beneath it as cut"]}, "method": {"name": "r²SCAN+rVV10 on a slab, with HSE06 for the band edges that are marked so", "program": "dft", "known_error": "We haven't tested such a face's values against measurement."}, "notes": ["The cut breaks 4.9 Ag–Te (2.72 Å), 2.4 Si–Te (2.55 Å) and 2.4 Zn–Te (2.68 Å) bonds per nm², for the two new faces together.", "The slab's two sides differ, so its energy and stress are their means, and any pair of numbers is in the order of the terminations.", "The slab is bare and stoichiometric. A learned potential (PET-OMat) chose its cut and starting positions, from which r²SCAN+rVV10 relaxed it, with its middle held. A reconstruction may have been missed.", "The remaining notes are on the crystal's structure and ground state.", "The ground state's two gaps alone don't show whether spin–orbit coupling has inverted the bands.", "r²SCAN+rVV10 puts Cu's and Ag's filled d levels too high, so such a compound's gap is typically 0.6 to 1.1 eV too narrow, and can close.", "With spin–orbit coupling a gap in r²SCAN+rVV10 is usually too narrow, unless the bands are inverted, so it needn't be nearer the real one than the gap without."], "caution": "Some of these results are doubtful; see the notes after them.", "structure": {"cell": {"a": 6.038, "c": 12.176}, "sites": [["Ag", "2a", 0, 0, 0], ["Cu", "2b", 0, 0, 0.5], ["Zn", "2c", 0, 0.5, 0.25], ["Si", "2d", 0, 0.5, 0.75], ["Te", "8g", 0.228, 0.2461, 0.6266]], "relaxed_in": "r²SCAN+rVV10", "starting_structure": "a calculated one from the Open Quantum Materials Database", "slab": {"atoms": 32, "thickness_A": 21.6, "surface_cell": {"a": 6.04, "b": 7.44, "gamma": 114.0}}}, "values": {"mean_surface_energy_J_per_m2": 0.56, "ionisation_energy_eV": null, "electron_affinity_eV": null, "mean_tensile_surface_stress_averaged_over_directions_N_per_m": 0.3, "outer_atoms_move_out_from_slab_middle_A": [{"Ag": -1.04}, {"Te": -0.3}]}, "ground_state": {"method": "r²SCAN+rVV10", "program": "dft", "energy_above_hull_meV_per_atom": 28, "magnetic_order": "none"}, "notes_on_the_results": {"notes": ["Once relaxed, the slab seems to have an electric field inside, which tilts its levels from one face to the other. So its levels are unreliable, and aren't given as values.", "Relaxing moves Ag atoms by up to 1.2 Å, so the values are of a face that has rearranged, and may no longer end as it was cut.", "The values leave out spin–orbit coupling, which takes the crystal's gap from 0.46 to 0.29 eV, and can move both band edges. If it inverts the bands, the real face may have states that cross the gap.", "Another cut of this face gives 0.46 J/m², as the mean of its two sides."]}, "run_times": {"this_property": ["The learned potential PET-OMat, first guess at the structure, which DFT may not use (8 atoms): 13 s on 4 vCPUs (AMD EPYC).", "The learned potential PET-OMat, screening and relaxations of candidate slabs, 3 runs (at most 128 atoms): from 53 s (1 face) to 3.4 min (14 faces) on 16 vCPUs, summing to 5.2 min.", "r²SCAN+rVV10 single point, 20 runs: from 21 s (24 atoms, 9 k-points, cell with vacuum) to 5.2 min (64 atoms, 40 k-points, cell with vacuum) on 16 vCPUs (AMD EPYC), summing to 32 min.", "r²SCAN+rVV10 single point, 7 runs: from 19 s (8 atoms, 150 k-points) to 2.2 min (16 atoms, 84 k-points) on 4 vCPUs, summing to 5.3 min.", "r²SCAN+rVV10 relaxation in a fixed cell (24 atoms, 16 k-points, cell with vacuum, 4 steps): 78 s on 4 vCPUs (Intel Xeon 6975P-C).", "r²SCAN+rVV10 relaxation in a fixed cell, 7 runs (cell with vacuum): from 44 s (32 atoms, 16 k-points, 5 steps) to 6.9 min (80 atoms, 6 k-points, 12 steps) on 16 vCPUs (AMD EPYC), summing to 15 min.", "r²SCAN+rVV10 single point with band energies, 4 runs (cell with vacuum): from 74 s (32 atoms, 25 k-points, bands at 20 k-points) to 5.4 min (80 atoms, 12 k-points, bands at 14 k-points) on 16 vCPUs (AMD EPYC), summing to 12 min.", "r²SCAN+rVV10 single point with band energies (8 atoms, 75 k-points, bands at 1 k-point): 10 s on 4 vCPUs (AMD EPYC).", "HSE06 single point with band energies (8 atoms, 75 k-points, bands at 2 k-points): 28 s on 16 vCPUs (AMD EPYC).", "HSE06 single point, 3 runs: from 58 s (8 atoms, 75 k-points) to 12 min (24 atoms, 9 k-points, cell with vacuum) on 16 vCPUs, summing to 23 min.", "HSE06 single point, 2 runs (48 atoms, cell with vacuum): 38 min (6 k-points) and 49 min (4 k-points) on 32 vCPUs (AMD EPYC).", "Together these used 70 vCPU-hours.", "These runs were for 5 cuts of its faces together."]}}